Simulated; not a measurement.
{"formula": "Pr5Bi3", "space_group": "P6_3/mcm", "property": "electric field gradients and quadrupole couplings", "method": {"name": "r²SCAN+rVV10", "program": "our DFT code", "known_error": "In our tests on 74 crystals, 83 quadrupole couplings of various elements lay typically 10% from the measured ones, and within 25% four times in five, though small ones can be far off."}, "notes": ["The gradients are for atoms at rest. Vzz is the tensor's principal value of largest size. A coupling is the size of eQVzz/h, for the isotope's tabulated quadrupole moment Q (Stone, IAEA, INDC(NDS)-0833, 2021, and for Bi arXiv:2503.19488). A site's number counts its element's sites in the structure's order. The gradients are calculated with harder PAW data than usual, which can change the gradients at elements other than Bi by about a tenth.", "Spin–orbit coupling is left out, which can move the gradients at and beside Bi. In our tests it moved some heavy elements' by next to nothing, and Bi's in Bi₂Se₃ by over half.", "In our tests on five metals of lanthanides with 4f in the core, each relaxed in both codes, our DFT code's and VASP's gradients at atoms other than the lanthanide and Pt differed by up to a quarter, and small ones and their asymmetries by more.", "Any hyperfine field from the 4f moments of Pr is left out.", "The remaining notes are on the crystal's structure and ground state.", "Pr is calculated as trivalent, with its 4f electrons held in the core, so their moment and levels are left out. Its PAW file is pslibrary's, regenerated with an added f projector that was set by agreement with VASP.", "The ground state's values with spin–orbit coupling are our DFT code's without it, plus the changes that VASP finds in r²SCAN, since our DFT code can't add it with our PAW files that hold 4f electrons in the core."], "caution": "The crystal's structure or ground state is in some doubt; see the notes after the results.", "structure": {"cell": {"a": 9.537, "c": 6.592}, "sites": [["Pr", "4d", "1/3", "2/3", 0], ["Pr", "6g", 0.2496, 0, 0.25], ["Bi", "6g", 0.6145, 0, 0.25]], "relaxed_in": "r²SCAN+rVV10", "starting_structure": "a calculated one from the Materials Project"}, "values": {"sites": {"Pr1": {"Vzz_1e21_V_per_m2": null}, "Pr2": {"Vzz_1e21_V_per_m2": null}, "Bi": {"Vzz_1e21_V_per_m2": 15.0, "asymmetry": 0.66, "Vzz_axis": "along c", "isotope": "209Bi", "quadrupole_coupling_size_MHz": 153, "highest_NQR_line_MHz": 24.6}}}, "ground_state": {"method": "r²SCAN+rVV10", "program": "our DFT code", "energy_above_hull_meV_per_atom": 0, "magnetic_order_without_4f_moments": "none"}, "notes_on_the_results": {"notes": ["In 10²¹ V/m², Vzz comes out as +11.6 (asymmetry 0.00) at Pr1 and −6.34 (asymmetry 0.15) at Pr2. That isn't given as a value, since the 4f electrons are frozen as a round shell, which leaves out their own gradient.", "By Löwdin's projections, Bi's p orbital along the axis of Vzz holds 1.24 electrons, and the two across it 1.26 each on average. These counts move charge from anions to cations, so they compare only between sites with like neighbours, and to about 0.03 electron. In our tests an imbalance of under 0.2 electron followed the gradient poorly.", "The remaining notes are on the crystal's structure and ground state.", "Learned potentials relaxed some other structures of this formula and put them higher, and DFT didn't calculate them, so one may still be lower."]}, "run_times": {"this_property": ["Our DFT code, r²SCAN+rVV10 single point with electric field gradients, 2 runs (16 atoms, 800 eV cutoff): 34 s (216 k-points) and 40 s (490 k-points) on 16 vCPUs (AMD EPYC).", "Our DFT code, r²SCAN+rVV10 single point (16 atoms, 216 k-points): 26 s on 16 vCPUs (AMD EPYC).", "Together these used 27 vCPU-minutes."]}}